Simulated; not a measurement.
{"property": "capture of carriers at a defect's level", "host": "crystalline InGaZnO₄, with Ga and Zn ordered in rows", "formula": "InGaZnO4", "space_group": "P2/m", "defect": "F on a site of O next to W on a site of In", "symbol": "F_O–W_In", "level": "(+3/+2)", "lies_on": "site 1 of In's 2 kinds (6 O at a mean 2.19 Å in the crystal) and site 2 of O's 4 kinds (1 Ga and 3 In at a mean 2.15 Å in the crystal)", "series": ["Capture at the levels of F_O–W_In in crystalline InGaZnO₄, with Ga and Zn ordered in rows", "Capture at the (+3/+2) level of F_O in crystalline InGaZnO₄, with Ga and Zn ordered in rows, alone and with a neighbouring defect", "Capture at the (+3/+2) level of W_In in crystalline InGaZnO₄, with Ga and Zn ordered in rows, alone and with a neighbouring defect"], "method": "Every value is calculated by DFT, and not measured, in our plane-wave PAW DFT code. Each is under its method's name: the screened hybrid HSE06; DD-r²SCAN, which is r²SCAN with a share of 1/ε∞ = 0.247 of unscreened exact exchange; the middle-range hybrid HISS; or plain r²SCAN, whose gap is too narrow. The cell has 168 sites, on r²SCAN's lattice, with one mean-value k-point and smooth cutoffs centred on 510 eV (HSE06 and HISS) and 570 eV (DD-r²SCAN and r²SCAN). Each charge's start came from a search of many sites, shapes and spins in r²SCAN and HSE06, on an earlier build. HSE06 relaxed those starts. To find two states that a downhill path joins, one charge's structure is then given the other charge and relaxed. Each method relaxed both states at those spins, and followed each along the line through the minima, with closed shells kept unpolarised. Lower electronic states were searched for at both minima's structures, and not at the other points. The points take a looser SCF tolerance than the default, which moved a test's energy by under 0.2 meV. Where the carrier leaves its orbital on the defect, the difference of the two curves is extended as a straight line. Levels have Kumagai and Oba's correction (Phys. Rev. B 89, 195205), and count from that method's own band edges. The ions beyond the cell are added, as a second vibration that a point charge displaces, to the relaxation energies, Huang–Rhys factors, light, barriers and cross-sections. Cross-sections follow Alkauskas, Yan and Van de Walle (Phys. Rev. B 90, 075202), on each method's anharmonic curves. All take HSE06's electron–phonon coupling with the bands within 26 meV of the edge, uncorrected for the cell's charge, and a point charge's Sommerfeld factor at HSE06's harmonic mean mass. That analysis is by our own code. There is no spin–orbit coupling, dispersion term, vibrational entropy or narrowing of the gap by vibrations.", "lab_check": {"result": "This kind missed most of the marks that were set before it was compared with measurements. Only its levels passed. The figures are HSE06's, mostly for Si, Ge and GaN, and no gate oxide or silicon nitride was checked.", "levels": "Passed in HSE06 and DD-r²SCAN, and missed in the other two. 55 of 57 were found, and missed by 0.13 eV on average (10% of the gap), and by up to 0.67. DD-r²SCAN's missed by 0.13, HISS's by 0.18 and r²SCAN's by 0.28. Differences within a host missed by 0.14 eV, which is 90% of their mean size, though those over 0.2 eV had the right sign in 93% of pairs. The only three in oxides (Ga₂O₃ and ZnO) were all about 0.4 eV too shallow (34 to 71% of their depth). HSE06's gaps of GaN and AlN are 8% too narrow, and the other hybrids' 5 to 16% too wide. Oxides' gaps may be further off.", "relaxation_energies": "Missed. 20 were too large by 0.17 eV on average (53% of the measured mean), as an offset and not a factor, and the other hybrids' were larger still. In GaN about 0.07 eV of that comes from how the measured ones are defined. Changes within a host were good to 28%, and those over 0.1 eV had the right sign in 96% of pairs. Ten phonon energies were 37% too low, largely as they leave out the ions beyond the cell.", "light": "Missed. All 16 energies were too low, by 0.45 eV on average (17%; DD-r²SCAN's missed by 12% and HISS's by 11%) and by up to 1.3 in ZnO, though changes over 0.2 eV within a host all had the right sign. Ten widths in GaN were within 11% on average, but their order was unreliable.", "cross_sections": "Missed badly. 30 of 44 got a value. The 16 that release under three times their relaxation energy were off by a median factor of 10, and by up to 10⁵. The other 14 were off by a median factor of about 6,000, and by up to 10¹⁰ or more, nearly all too low, as were all 7 at attractive centres.", "barriers": "Missed. The cross-sections' own had a value for only 11, which missed by 0.02 eV on average, or as much as their size. Of the 16 classical barriers on the curves, 8 were under 0.1 eV, and the rest were 0.12 to 2.3 eV. So a high barrier or a small cross-section here doesn't show that the real capture is slow."}, "known_error": "A random sample, of 69 levels of 25 defects, was repeated in HSE06 in a cell about twice as large, at one k-point. In gaps over 2 eV the levels moved by 0.3% of the gap on average, the relaxation energies by 1.5% of their mean and the barriers by 5% of theirs. In narrower gaps those were 1.3%, 7% and 27%, the last mostly in a few cases. Cross-sections typically moved under twofold, but at worst by over 10⁵ (in Ge). By the later, fuller set of those repeats, about one in nine distances between the minima, and one in seven Huang–Rhys factors, moved by 10% or more. Searching 26 crossings in all coordinates changed their barriers by about 20% of their mean, and lowered 5 by over 0.1 eV. In a small cell, VASP's HSE06 repeated 172 sums of the two relaxation energies to 0.3% of their mean in the wider gaps, and to 0.5% in the narrower. In one more it ended in another electronic state, and was 55% higher. A barrier that rests on an extended curve is rough. Searching 61 defects again, with three times the random moves, found a lower state at 7 of their 183 stable charges (4%).", "definitions": "Q is the mass-weighted distance along the straight line from the higher charge's minimum (x = 0) to the lower's (x = 1). A charge's relaxation energy is its energy at the other's structure above its own minimum. Its phonon energy is from the cell's curvature along Q about that minimum, and its Huang–Rhys factor counts the phonons in its relaxation. A barrier on the curves is the least classical energy at which the two states meet, with the carrier at its band's edge. Tunnelling or a crossing off the line can make a real activation energy far lower, and a repulsive centre's field adds to it. Marcus's is (released − λ)²/4λ, for the mean relaxation energy λ, where the two are within twofold. A capture is inverted if it releases more than the final charge's relaxation energy. Light's energies are vertical ones, between the level and that band's edge. They're given where they lie in the gap and both charges keep the carrier on the defect, and don't show that it glows. A width is at half height, for a Gaussian. It takes one vibration along the line for all those in the cell, and so is narrower than they would give wherever soft and stiff ones both take part. A cross-section is for direct capture by many phonons alone, into one final structure, and is the coefficient over √(3kT/m), with the density-of-states mass. It leaves out capture through excited or hydrogen-like states, other vibrations, Auger capture and light, so a real one can be far larger. The carrier is taken to be in its band, though many oxides trap holes by themselves. A host's atom between the sites, with an empty site beside it, has sometimes just swung aside by about 1 Å, with its bonds whole. A small v is a vacancy.", "band_gap_eV": {"HSE06": 3.02, "DD-r²SCAN": 4.08, "HISS": 4.04, "r²SCAN": 1.79}, "level_above_valence_band_eV": {"HSE06": 2.45, "DD-r²SCAN": 2.85, "HISS": 2.85, "r²SCAN": 1.56}, "distance_between_the_minima_u½Å": {"HSE06": 4.18, "DD-r²SCAN": 4.35, "HISS": 4.45, "r²SCAN": 3.74}, "longest_move_of_an_atom_Å": {"HSE06": 0.38, "DD-r²SCAN": 0.41, "HISS": 0.42, "r²SCAN": 0.31}, "part_of_each_relaxation_energy_from_ions_beyond_the_cell_eV": 0.26, "states": [{"charge": 3, "net_spin_μB": 1, "structure_in_HSE06": "One F lies on a 4-fold site of O, with 1 Ga at 2.13 Å, 2 In at 2.27 to 2.29 Å and 2 O at 2.76 Å. One W lies 0.61 Å from a 6-fold site of In, with 6 O at 1.91 to 2.10 Å. Those two atoms are 2.82 Å apart.", "relaxation_energy_eV": {"HSE06": 1.06, "DD-r²SCAN": 1.14, "HISS": 1.17, "r²SCAN": 0.93}, "phonon_energy_meV": {"HSE06": 22, "DD-r²SCAN": 23, "HISS": 23, "r²SCAN": 22}, "Huang_Rhys_factor": {"HSE06": 39.0, "DD-r²SCAN": 42.0, "HISS": 43.0, "r²SCAN": 34.0}}, {"charge": 2, "net_spin_μB": 2, "structure_in_HSE06": "One F lies 0.31 Å from a 4-fold site of O, with 1 W at 2.26 Å, 2 In at 2.34 to 2.36 Å, 1 Ga at 2.41 Å and 8 O at 2.62 to 2.99 Å. One W lies 0.45 Å from a 6-fold site of In, with 6 O at 2.04 to 2.19 Å and 1 F at 2.26 Å. Those two atoms are 2.26 Å apart. Only an atom's twelve nearest neighbours are counted, and others may be as near as the last.", "relaxation_is_a_rough_one_from_an_extended_curve_in": "HSE06 and r²SCAN", "relaxation_energy_eV": {"HSE06": 1.01, "DD-r²SCAN": 1.17, "HISS": 1.26, "r²SCAN": 0.87}, "phonon_energy_meV": {"HSE06": 23, "DD-r²SCAN": 23, "HISS": 24, "r²SCAN": 21}, "Huang_Rhys_factor": {"HSE06": 37.0, "DD-r²SCAN": 43.0, "HISS": 46.0, "r²SCAN": 32.0}}], "electron_capture": {"reaction": "F_O–W_In(+3) + e⁻ → F_O–W_In(+2)", "centre": "attractive", "energy_released_eV": {"HSE06": 0.57, "DD-r²SCAN": 1.24, "HISS": 1.2, "r²SCAN": 0.23}, "barrier_rests_on_an_extended_curve_in": "HSE06, DD-r²SCAN and r²SCAN", "barrier_on_the_curves_eV": {"HSE06": 0.06, "DD-r²SCAN": 0.0, "HISS": 0.0}, "Marcus's_barrier_eV": {"HSE06": 0.05, "DD-r²SCAN": 0.0, "HISS": 0.0, "r²SCAN": 0.12}, "emitted_light_eV": {"DD-r²SCAN": 0.07}, "absorbed_light_that_frees_the_carrier_eV": {"HSE06": 1.63, "DD-r²SCAN": 2.38, "HISS": 2.37, "r²SCAN": 1.17}, "doubts_on_the_cross_section": "The coupling along the line is very weak, as it is where symmetry forbids it, so other vibrations, or a band just past the edge, may carry the capture. An attractive centre often captures much faster through its hydrogen-like states.", "direct_multiphonon_cross_section_at_300_K_cm²": {"HSE06": 1.3e-16, "DD-r²SCAN": 1.5e-15, "HISS": 1.4e-15, "r²SCAN": 7.1e-18}, "its_range_among_the_hybrids_in_decades": 1.1, "in_HSE06": {"coupling_eV_per_u½Å": 0.0017, "coupling_taken_at": "F_O–W_In(+2)", "Sommerfeld_factor_at_300_K": 21.0, "coefficient_at_300_K_cm³_per_s": 3.1e-09, "cross_section_cm²": {"150 K": 1.1e-16, "450 K": 1.3e-16}, "its_activation_energy_near_300_K_eV": 0.0}}, "hole_capture": {"reaction": "F_O–W_In(+2) + h⁺ → F_O–W_In(+3)", "centre": "repulsive", "energy_released_eV": {"HSE06": 2.45, "DD-r²SCAN": 2.85, "HISS": 2.85, "r²SCAN": 1.56}, "Marcus's_barrier_eV": {"HSE06": 0.48, "DD-r²SCAN": 0.62, "HISS": 0.54, "r²SCAN": 0.12}, "emitted_light_eV": {"HSE06": 1.39, "DD-r²SCAN": 1.71, "HISS": 1.67, "r²SCAN": 0.62}, "its_width_at_0_K_eV": {"HSE06": 0.41, "DD-r²SCAN": 0.41, "HISS": 0.41, "r²SCAN": 0.4}, "absorbed_light_that_frees_the_carrier_eV": {"DD-r²SCAN": 4.01}, "doubts_on_the_cross_section": "A point charge overstates the repulsion of so heavy or weakly screened a carrier.", "direct_multiphonon_cross_section_at_300_K_cm²": {"HSE06": "under 1e-24", "DD-r²SCAN": "under 1e-24", "HISS": "under 1e-24", "r²SCAN": 2.9e-24}, "in_HSE06": {"coupling_eV_per_u½Å": 0.0061, "coupling_taken_at": "F_O–W_In(+2)", "Sommerfeld_factor_at_300_K": 1.3e-06}}, "agreement_between_methods": {"the_level_lies": {"in the gap's upper half": "HSE06, DD-r²SCAN, HISS and r²SCAN"}, "the_lower_barrier_on_the_curves_is": {"the electron's": "HSE06, DD-r²SCAN and HISS", "neither, within 0.05 eV or both too high": "r²SCAN"}, "the_electron's_capture_is": {"not inverted": "HSE06, HISS and r²SCAN", "inverted": "DD-r²SCAN"}, "the_hole's_capture_is": {"inverted": "HSE06, DD-r²SCAN, HISS and r²SCAN"}, "range_of_λ_among_the_hybrids_as_percent_of_its_mean": 16}, "atoms_in_HSE06": {"orbital_that_takes_the_carrier": "By Löwdin's projections at x = 0.5 and one k-point, which can make like atoms differ, it has 68% on W1 (mostly d), and 2% on the half of the atoms that is furthest from the defect.", "bonds_and_near_distances_that_change_most_Å_from_+3_to_+2": ["F1–W1 2.817 → 2.261", "Ga1–F1 2.133 → 2.415", "O1–W1 1.909 → 2.042", "O2–W1 1.959 → 2.062", "O3–W1 1.963 → 2.064", "Zn1–O4 2.146 → 2.046"], "columns": "atom | place at x = 0, in Å from the defect's middle | move to x = 1, in Å | moments at x = 0 and 1, in μB | Bader charges likewise", "nearest_atoms": ["F1 | 0.97 0.56 0.85 | -0.26 -0.16 -0.22 | 0.01 0.02 | -0.82 -0.81", "W1 | -0.97 -0.56 -0.85 | 0.12 0.07 0.12 | 0.77 1.56 | 2.85 2.50", "O2 | 0.82 -1.27 -1.21 | 0.11 -0.10 -0.08 | 0.03 0.05 | -1.26 -1.28", "O3 | -0.69 1.34 -1.21 | -0.03 0.14 -0.07 | 0.02 0.05 | -1.26 -1.28", "O4 | -0.83 -2.08 0.48 | 0.02 -0.09 0.04 | 0.01 0.03 | -1.27 -1.30", "O5 | -2.21 0.32 0.48 | -0.07 0.06 0.04 | 0.01 0.03 | -1.27 -1.30", "O6 | -0.90 -0.52 -2.95 | 0.05 0.03 0.03 | 0.01 0.01 | -1.29 -1.29", "Ga1 | 0.93 0.53 2.98 | -0.04 -0.02 0.05 | 0.00 0.00 | 2.01 1.99", "In1 | 2.63 -0.43 -0.33 | 0.00 -0.04 -0.05 | 0.00 0.01 | 2.02 2.00", "In2 | 0.95 2.51 -0.35 | -0.04 0.01 -0.05 | 0.00 0.01 | 2.02 2.00", "O7 | 0.89 2.38 2.94 | -0.02 -0.04 -0.08 | 0.00 0.00 | -1.33 -1.33", "O8 | 2.51 -0.45 2.93 | -0.05 0.01 -0.08 | 0.00 0.00 | -1.33 -1.33", "Zn1 | -0.75 -2.29 2.62 | -0.01 -0.01 -0.05 | 0.00 0.00 | 1.37 1.36"]}, "curves_in_HSE06": {"columns": "x | Q in u½Å | the cell's energy in eV above its own minimum, of F_O–W_In(+3) | of F_O–W_In(+2). Brackets mark a point that the curve leaves out, as one charge's electrons are changing their state there or before it, and a dash one that wasn't obtained.", "points": ["-1.37 | -5.72 | 2.584 | (3.215)", "-1.03 | -4.32 | 1.416 | (2.022)", "-0.71 | -2.95 | 0.624 | (1.236)", "-0.39 | -1.61 | 0.173 | (0.789)", "0.00 | 0.00 | 0.000 | (0.596)", "0.25 | 1.05 | 0.062 | 0.453", "0.50 | 2.09 | 0.228 | 0.219", "0.75 | 3.14 | 0.477 | 0.059", "1.00 | 4.18 | 0.803 | 0.000", "1.39 | 5.83 | 1.528 | 0.211", "1.64 | 6.84 | 2.215 | 0.672", "1.85 | 7.74 | (3.141) | 1.482", "2.03 | 8.51 | (4.365) | 2.694"]}, "host_crystal": {"primitive_cell_Å": ["6.6346 0.0248 0.0275", "-1.6479 2.8543 0.0000", "1.6985 0.9806 8.6074"], "supercell_matrix": [[-2, -3, 1], [0, 3, -1], [-1, -3, -1]], "nearest_image_Å": 13.2, "means_over_directions_in_r²SCAN": {"optical_permittivity": 4.05, "static_permittivity": 11.9, "mean_longitudinal_optical_phonon_meV": 70}, "masses_of_one_band_and_valley_in_HSE06": {"electron": {"density_of_states": 0.25, "harmonic_mean": 0.25}, "hole": {"density_of_states": 2.1, "harmonic_mean": 1.7}}}, "notes_on_the_results": {"notes_with_values_in_HSE06_unless_they_name_another_method": ["In the search for starts this pair at +3 and +2 lay above its separated parts at every Fermi level, so there it isn't bound, and would last only while they can't move."]}, "run_times": ["HSE06 relaxation and search for lower electronic states in our DFT code, 3 runs (168 atoms): 30 to 39 s each on one H100.", "HSE06 in our DFT code: both charges' relaxations, the points of both curves, and the searches for lower electronic states (168 atoms): 344 s on one H100.", "HSE06 relaxation of the perfect supercell, and band edges in the primitive cell, in our DFT code (168 atoms): 20 s on one H200.", "HSE06 electron–phonon couplings with the band edges in our DFT code (168 atoms): 104 s on one H100.", "DD-r²SCAN in our DFT code: both charges' relaxations, the points of both curves, and the searches for lower electronic states (168 atoms): 481 s on one H100.", "DD-r²SCAN relaxation of the perfect supercell, and band edges in the primitive cell, in our DFT code (168 atoms): 20 s on one H200.", "HISS in our DFT code: both charges' relaxations, the points of both curves, and the searches for lower electronic states (168 atoms): 397 s on one H100.", "HISS relaxation of the perfect supercell, and band edges in the primitive cell, in our DFT code (168 atoms): 41 s on one H200.", "r²SCAN in our DFT code: both charges' relaxations, the points of both curves, and the searches for lower electronic states (168 atoms): 1,740 s on 32 vCPUs (AMD EPYC 9755).", "r²SCAN relaxation of the perfect supercell, and band edges in the primitive cell, in our DFT code (168 atoms): 36 s on 32 vCPUs (AMD EPYC)."]}